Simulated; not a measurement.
{"formula": "Sb2TeS5", "space_group": "Cmcm", "property": "Seebeck coefficient against doping and temperature", "of": {"carriers": "electrons"}, "method": {"name": "Boltzmann equation at a constant relaxation time, on HSE06's bands with spin–orbit coupling, as our own script fitted them to its levels and r²SCAN's", "program": "The DFT code and BoltzTraP2 26.3.1", "known_error": "In our tests on 16 doped crystals with gaps under 1 eV in r²SCAN, it missed 66 measured coefficients by 20 μV/K in the median, and nine in ten by under 70."}, "notes": ["BoltzTraP2 interpolated the bands from 485 k-points that symmetry leaves distinct, and misses further points near the edges by about 4 meV.", "The undoped values hang on the gap, and the coefficient above all on the assumption that electrons and holes have the same relaxation time. At 300 K they hold only for a perfect crystal, since a real one's defects can outnumber so few carriers. At 300 K the coefficient can be tens of μV/K off, since the sums count no state over 18 kT from the Fermi level.", "Each mass is that of one parabolic band with as many electrons and the same conductivity or Seebeck coefficient. Those are of the electrons alone, and count the undoped crystal's own among them.", "While one sign of carrier conducts, the coefficient depends on how the relaxation time changes with energy, and not on its length. The second set of values has scattering in proportion to the density of states, which in doped crystals missed measurements by more, nearly always falling short, and sometimes had the wrong sign.", "The highest power factor is sought among the dopings of 10¹⁷ to 10²¹ per cm³ that give the coefficient the carriers' own sign, and leave the Fermi level within 0.5 eV of the gap.", "Doping only moves the Fermi level in the static crystal's bands, which is crude at 10²¹ per cm³. Phonon drag and polarons are left out, and whether the crystal can be so doped or so heated isn't calculated.", "The remaining notes are on the crystal's structure and ground state.", "Without spin–orbit coupling, a narrow gap in r²SCAN+rVV10 of a compound of Sb, Te, Hg or Tl can be too wide as well as too narrow."], "caution": "Some of these results are doubtful; see the notes after them.", "values": {"net_doping_per_cm3": [1e+18, 1e+19, 1e+20, 1e+21], "seebeck_coefficient_microvolt_per_K": {"300 K": [-456, -261, -85, -6], "600 K": [-523, -340, -155, -10], "900 K": [-326, -364, -197, -18]}, "seebeck_coefficient_with_scattering_by_density_of_states_microvolt_per_K": {"300 K": [-417, -227, -59, -8], "600 K": [-493, -302, -118, -16], "900 K": [-410, -343, -166, -20]}, "seebeck_coefficient_by_axis_microvolt_per_K": {"a": {"300 K": [-458, -262, -87, -6], "600 K": [-526, -342, -157, -10], "900 K": [-343, -368, -199, -18]}, "b": {"300 K": [-410, -217, -59, 7], "600 K": [-267, -291, -112, 0], "900 K": [446, 10, -144, -35]}, "c": {"300 K": [-436, -240, -56, 15], "600 K": [-477, -294, -95, 31], "900 K": [-203, -290, -122, 42]}}, "conductivity_over_relaxation_time_1e18_per_ohm_m_s": {"300 K": [0.21, 2.1, 19, 120], "600 K": [0.2, 1.9, 18, 120], "900 K": [0.7, 1.9, 17, 110]}, "conductivity_over_relaxation_time_by_axis_1e18_per_ohm_m_s": {"a": {"300 K": [0.6, 5.9, 54, 370], "600 K": [0.56, 5.4, 51, 360], "900 K": [2.0, 5.5, 48, 340]}, "b": {"300 K": [0.0036, 0.033, 0.2, 0.42], "600 K": [0.0028, 0.022, 0.16, 0.42], "900 K": [0.032, 0.026, 0.13, 0.45]}, "c": {"300 K": [0.032, 0.31, 2.3, 1.5], "600 K": [0.024, 0.22, 1.7, 1.5], "900 K": [0.07, 0.17, 1.2, 1.5]}}, "undoped_seebeck_coefficient_microvolt_per_K": {"300 K": -654, "600 K": -393, "900 K": -291}, "undoped_seebeck_coefficient_with_scattering_by_density_of_states_microvolt_per_K": {"300 K": -919, "600 K": -565, "900 K": -412}, "undoped_seebeck_coefficient_by_axis_microvolt_per_K": {"a": {"300 K": -705, "600 K": -420, "900 K": -312}, "b": {"300 K": 932, "600 K": 596, "900 K": 479}, "c": {"300 K": -655, "600 K": -314, "900 K": -155}}, "undoped_conductivity_over_relaxation_time_1e18_per_ohm_m_s": {"300 K": 2.5e-05, "600 K": 0.043, "900 K": 0.62}, "undoped_conductivity_over_relaxation_time_by_axis_1e18_per_ohm_m_s": {"a": {"300 K": 7e-05, "600 K": 0.12, "900 K": 1.8}, "b": {"300 K": 2.3e-06, "600 K": 0.0028, "900 K": 0.036}, "c": {"300 K": 3.9e-06, "600 K": 0.0053, "900 K": 0.064}}, "undoped_carriers_of_each_sign_per_cm3": {"300 K": 94000000000000.0, "600 K": 1.8e+17, "900 K": 3e+18}, "fermi_level_above_the_conduction_band_bottom_eV": {"300 K": [-0.08, -0.01, 0.09, 0.48], "600 K": [-0.2, -0.08, 0.07, 0.48], "900 K": [-0.26, -0.17, 0.03, 0.48]}, "conductivity_mass_in_electron_masses": {"300 K": [0.13, 0.14, 0.15, 0.23], "600 K": [0.15, 0.15, 0.16, 0.24], "900 K": [0.16, 0.16, 0.17, 0.25]}, "seebeck_mass_in_electron_masses": {"300 K": [0.75, 0.74, 0.65, 0.2], "600 K": [0.7, 0.7, 0.69, 0.17], "900 K": [0.68, 0.68, 0.67, 0.2]}, "highest_power_factor_over_relaxation_time_1e10_W_per_m_K2_s": {"300 K": 18, "600 K": 42, "900 K": 67}, "doping_at_that_power_factor_per_cm3": {"300 K": 4e+19, "600 K": 1e+20, "900 K": 2e+20}, "seebeck_coefficient_at_that_power_factor_microvolt_per_K": {"300 K": -159, "600 K": -145, "900 K": -157}, "gap_of_these_bands_eV": 0.65}, "structure": {"cell": {"a": 5.376, "b": 14.383, "c": 12.362}, "sites": [["Sb", "8f", 0, 0.1677, 0.0648], ["Te", "4c", 0, 0.8305, 0.25], ["S", "4c", 0, 0.289, 0.25], ["S", "8f", 0, 0.0589, 0.609], ["S", "8f", 0, 0.3082, 0.5488]], "relaxed_in": "r²SCAN+rVV10", "starting_structure": "a calculated one from the Alexandria database"}, "ground_state": {"method": "r²SCAN+rVV10", "program": "dft", "energy_above_hull_meV_per_atom": 120, "magnetic_order": "none"}, "notes_on_the_results": {"notes": ["The bands are r²SCAN's, corrected by a fit to HSE06's own levels at 48 k-points. Near the edges the fit misses a point that is left out of it by about 9 meV, on average.", "The bands have a gap of 0.65 eV, against a gap of 0.43 eV in r²SCAN with spin–orbit coupling. HSE06 was made self-consistent on a thin k-mesh, which can widen a narrow gap by about 0.05 eV.", "Within 0.3 eV of their bottom, the conduction bands have minima at a point near k = (0.51, 0.01, 0) (2 valleys). Here k is in the reciprocal axes of the conventional cell. Near the valence band's top the fit misses one of HSE06's own levels by 36 meV. Valleys with a barrier of under 15 meV between them count as one.", "The undoped crystal's own electrons and holes change the coefficient by 10 μV/K or more up to 10¹⁸ per cm³ at 600 K and up to 10¹⁹ at 900 K, and the second set's often at heavier doping and lower temperature too. Those values hang on the gap, and on giving electrons and holes the same relaxation time.", "The values without an axis are for grains of all orientations side by side. It can conduct under 5% as well along b and along c as it does at best, so the coefficient there is of little use, and a few carriers of the other sign can set it."]}, "run_times": {"this_property": ["r²SCAN single point, 2 runs (16 atoms): 10 s (24 k-points) and 17 s (80 k-points) on 4 vCPUs (AMD EPYC).", "r²SCAN single point with band energies, 3 runs (16 atoms, 72 k-points): from 7 s (bands at 23 k-points) to 13 s (bands at 73 k-points) on 16 vCPUs (AMD EPYC), summing to 27 s.", "r²SCAN+SOC single point with band energies, 9 runs (16 atoms, 48 k-points): from 16 s (bands at 4 k-points) to 82 s (bands at 88 k-points) on 16 vCPUs (AMD EPYC), summing to 8.1 min.", "Gaussian-process model of a hybrid's correction to the bands, 4 runs: 4 to 5 s each on 4 vCPUs (AMD EPYC), summing to 17 s.", "HSE06+SOC single point with band energies, 4 runs (16 atoms, 12 k-points, light settings): from 82 s (bands at 9 k-points) to 1.9 min (bands at 12 k-points) on 32 vCPUs (AMD EPYC), summing to 6.1 min.", "BoltzTraP2, band interpolation and Boltzmann transport (16 atoms, 11 bands, 485 irreducible k-points): 11 s on 4 vCPUs (AMD EPYC).", "BoltzTraP2, band interpolation and search for valleys (16 atoms, 11 bands, 485 irreducible k-points): 8 s on 4 vCPUs (AMD EPYC).", "Together these used 5.6 vCPU-hours."]}}